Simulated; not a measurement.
{"formula": "SrLaAgSi3", "space_group": "Fmmm", "property": "orbital make-up of the electronic states", "method": {"name": "r²SCAN, with Löwdin's projections of the states", "program": "our DFT code", "known_error": "In our tests on 61 crystals, our DFT code and VASP agreed within 0.05 eV on a centre and 1 point on a share nine times in ten, but another choice of orbitals often changes a share by 10 to 60% of itself, and typically moves a centre by 0.1 eV, or by 0.3 for an early metal's d and 0.7 for a metal's p."}, "notes": ["Our DFT code projects the states on free atoms' orbitals, made orthogonal by Löwdin's method, and our own script averages over energy, so counts and shares are approximate.", "A shell's centre is the mean energy of the middle 80% of its filled states, over all its element's atoms, and its marks are the means around their 10% and 90% points. Its count includes its share of the bonds, so a formally empty shell has one too.", "Energies are from the Fermi level, and states are counted down to −12 eV, or −17 for La 5d and Si 3p. A shell may have gaps between its marks, so its centre is a mean and needn't be a level. Weight in a distant band can pull a mark far out, and the centre too.", "Densities of states are of both spins, and are converged to about 5%, except beside narrow peaks and in dips. Those at the Fermi level are averaged over about 0.1 eV, so beside a steep edge they take in its tail.", "The rest of the states lies in shells that aren't named, such as most elements' outer s, or in no orbital, as between the atoms. Most metals' empty p shells aren't projected on, so their neighbours' counts and shares take in part of that weight.", "The empty d shell of Sr is projected on for the shares, and not for the counts.", "The d shells of Sr and La are wide enough to take in part of the neighbours' states, so their weight in the filled states and at the Fermi level can be too high.", "The f shell of La is empty in the free atom, so its count is mixed in from other states, and its weight in the filled states and at the Fermi level depends much on the projection."], "structure": {"cell": {"a": 8.47, "b": 9.084, "c": 14.496}, "sites": [["Sr", "8h", 0, 0.2473, 0], ["La", "8f", 0.25, 0.25, 0.25], ["Ag", "8i", 0, 0, 0.3358], ["Si", "8i", 0, 0, 0.1651], ["Si", "16n", 0.2432, 0, 0.0829]], "relaxed_in": "r²SCAN", "starting_structure": "a calculated one from the Open Quantum Materials Database"}, "values": {"filled_shells": {"La 5d": {"electrons_per_atom": 2.2, "centre_eV": -2.11, "lower_mark_eV": -6.9, "upper_mark_eV": -0.1}, "La 4f": {"electrons_per_atom": 0.1, "centre_eV": -2.09, "lower_mark_eV": -5.9, "upper_mark_eV": -0.3}, "Ag 4d": {"electrons_per_atom": 9.7, "centre_eV": -5.75, "lower_mark_eV": -6.6, "upper_mark_eV": -4.7}, "Si 3p": {"electrons_per_atom": 3.2, "centre_eV": -2.98, "lower_mark_eV": -7.0, "upper_mark_eV": -0.9}}, "states_at_the_fermi_level_per_eV_per_atom": 0.46, "mean_states_per_eV_per_atom_in_ranges_from_the_fermi_level": {"−1.5 to 0 eV": 0.41, "−0.3 to 0 eV": 0.49, "0 to 0.3 eV": 0.36, "0 to 1.5 eV": 0.45}, "shares_at_the_fermi_level_percent": {"La 5d": 46, "Si 3p": 24, "Sr 4d": 15, "La 4f": 3, "Ag 4d": 3, "the rest": 10}, "states_at_the_fermi_level_per_eV_per_atom_of_its_element": {"Sr 4d": 0.41, "La 5d": 1.29, "La 4f": 0.071, "Ag 4d": 0.07, "Si 3p": 0.22}}, "ground_state": {"method": "r²SCAN", "program": "our DFT code", "energy_above_hull_meV_per_atom": 39, "magnetic_order": "none"}, "notes_on_the_results": {"notes": ["Within 1.5 eV of the Fermi level the density of states, per eV and atom and averaged over about 0.1 eV, is highest (0.97) at +1.45 eV. Within 1.5 eV of the Fermi level it is lowest (0.18) at −0.45 eV.", "The remaining notes are on the crystal's structure and ground state.", "Another structure of this formula, one from OQMD in space group Fmmm too but with its atoms arranged differently, lies 39 meV per atom below the crystal."]}, "run_times": {"this_property": ["Our DFT code, r²SCAN single point with density of states, 2 runs (12 atoms, 6×6×6 k-mesh, 12×12×12 k-mesh for the density of states): 37 to 58 s each on 16 vCPUs (Intel Xeon).", "Of these, the runs added for the analysis of the shells (methods run: r²SCAN) used 9.9 vCPU-minutes.", "Of these, the runs added for the analysis of the Fermi level (methods run: r²SCAN) used 15 vCPU-minutes.", "A calculation may also rest on runs that weren't added for it."]}}